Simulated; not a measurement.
{"formula": "CaLa2HfO6", "space_group": "R3", "property": "Bader charges", "method": {"name": "r²SCAN, with Bader's analysis of the density", "program": "our DFT code", "known_error": "In our tests on over 100 crystals, our DFT code's and VASP's mean charges of an element differed by 0.01 e in the median, and by about 0.3 e at most, in perchlorates, where our DFT code's match a calculation with all the electrons."}, "notes": ["A Bader charge is not an oxidation state: in a salt it's usually smaller, and in an alloy it also counts how the atoms share the space.", "Our own script averages the atoms' charges, and gives any maximum of the density on a bond between two like atoms of a non-metal or metalloid to those atoms.", "The values leave out spin–orbit coupling.", "The remaining notes are on the crystal's structure and ground state.", "The gap in r²SCAN is typically 20 to 30% too narrow, by our tests."], "structure": {"cell": {"a": 5.916, "c": 14.684}, "sites": [["Ca", "3a", 0, 0, 0], ["La", "3a", 0, 0, 0.2313], ["La", "3a", 0, 0, 0.73], ["Hf", "3a", 0, 0, 0.5034], ["O", "9b", 0.0325, 0.7429, 0.597], ["O", "9b", 0.0631, 0.3349, 0.1027]], "relaxed_in": "r²SCAN", "starting_structure": "a calculated one from the Alexandria database"}, "values": {"mean_charges_e": {"Ca": 1.56, "La": 2.13, "Hf": 2.65, "O": -1.41}, "mean_basin_volumes_Å3": {"Ca": 11.3, "La": 19.3, "Hf": 10.0, "O": 14.7}}, "ground_state": {"method": "r²SCAN", "program": "our DFT code", "energy_above_hull_meV_per_atom": 27, "magnetic_order": "none"}, "notes_on_the_results": {"notes": ["The remaining notes are on the crystal's structure and ground state.", "The crystal lies 27 meV per atom above another structure of this formula, one from OQMD in space group P2_1/c."]}, "run_times": {"this_property": ["Our DFT code, r²SCAN single point with Bader charges (10 atoms, 320 k-points): 21 s on 4 vCPUs (AMD EPYC)."]}}